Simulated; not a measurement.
{"formula": "C26H14Cl2N2O4", "space_group": "P-1", "property": "Bader charges", "method": {"name": "r²SCAN+rVV10, with Bader's analysis of the density", "program": "our DFT code", "known_error": "In our tests on over 100 crystals, our DFT code's and VASP's mean charges of an element differed by 0.01 e in the median, and by about 0.3 e at most, in perchlorates, where our DFT code's match a calculation with all the electrons."}, "notes": ["Sites are numbered by element in the order of the structure's list, and are given only where an element's atoms differ by 0.05 e or more.", "A Bader charge is not an oxidation state: in a salt it's usually smaller, and in an alloy it also counts how the atoms share the space.", "Our own script averages the atoms' charges, and gives any maximum of the density on a bond between two like atoms of a non-metal or metalloid to those atoms."], "caution": "The crystal's structure or ground state is in some doubt; see the notes after the results.", "structure": {"cell": {"a": 6.956, "b": 8.623, "c": 8.666, "alpha": 98.02, "beta": 99.34, "gamma": 95.45}, "sites": [["C", "2i", 0.0038, 0.3819, 0.3623], ["C", "2i", 0.0932, 0.3605, 0.5148], ["C", "2i", 0.0996, 0.4691, 0.652], ["C", "2i", 0.1369, 0.7816, 0.1074], ["C", "2i", 0.1805, 0.8462, 0.265], ["C", "2i", 0.2984, 0.7703, 0.3717], ["C", "2i", 0.3223, 0.5741, 0.1525], ["C", "2i", 0.3545, 0.0669, 0.9089], ["C", "2i", 0.3462, 0.8318, 0.5342], ["C", "2i", 0.3707, 0.6314, 0.3114], ["C", "2i", 0.3894, 0.8837, 0.6745], ["C", "2i", 0.4095, 0.1227, 0.0689], ["C", "2i", 0.4437, 0.9425, 0.8375], ["H", "2i", 0.0478, 0.832, 0.0177], ["H", "2i", 0.1249, 0.9546, 0.3057], ["H", "2i", 0.173, 0.5979, 0.9339], ["H", "2i", 0.2443, 0.1193, 0.8366], ["H", "2i", 0.3361, 0.2144, 0.1256], ["H", "2i", 0.3736, 0.4692, 0.0976], ["H", "2i", 0.4653, 0.5711, 0.3883], ["O", "2i", 0.0016, 0.2903, 0.2382], ["O", "2i", 0.1813, 0.4534, 0.7879], ["N", "2i", 0.2075, 0.6488, 0.0549], ["Cl", "2i", 0.1921, 0.1857, 0.5335]], "relaxed_in": "r²SCAN+rVV10", "starting_structure": "a measured one from the Crystallography Open Database"}, "values": {"mean_charges_e": {"C": 0.22, "H": 0.18, "O": -1.21, "N": -1.38, "Cl": -0.26}, "charges_of_unlike_sites_e": {"C1": 0.96, "C2": 0.0, "C3": 0.89, "C4": 0.51, "C5": 0.04, "C6": 0.11, "C7": 0.51, "C8": -0.02, "C9": -0.12, "C10": 0.05, "C11": -0.19, "C12": -0.03, "C13": 0.1, "H1": 0.15, "H2": 0.14, "H3": 0.57, "H4": 0.1, "H5": 0.08, "H6": 0.12, "H7": 0.1}, "mean_basin_volumes_Å3": {"C": 10.0, "H": 5.7, "O": 17.8, "N": 13.5, "Cl": 26.4}}, "ground_state": {"method": "r²SCAN+rVV10", "program": "our DFT code", "energy_above_hull_meV_per_atom": 372, "magnetic_order": "none"}, "notes_on_the_results": {"notes": ["The basins leave out 2% of the cell, where the density is under 0.001 electrons per bohr³.", "The remaining notes are on the crystal's structure and ground state.", "Its volume ends 6% smaller and its cell's a ends 9% shorter than in the measured structure from which it began. The calculation leaves out thermal and zero-point expansion.", "In our tests on crystals of molecules, so narrow a gap in r²SCAN+rVV10 was typically 25 to 40% narrower than HSE06's, which may itself be too narrow."]}, "run_times": {"this_property": ["Our DFT code, r²SCAN+rVV10 single point with Bader charges (48 atoms, 90 k-points): 46 s on 16 vCPUs (AMD EPYC)."]}}